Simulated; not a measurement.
{"material": "amorphous Zr₀.₉Sc₀.₁O₁.₉₅ on GaN", "family": "amorphous insulators on GaN and silicon carbide", "design": {"channel": "GaN", "host": "Zr", "guest": "Sc", "share": 0.1, "nitrogen": 0}, "what": "one cell of amorphous Zr₀.₉Sc₀.₁O₁.₉₅", "formula": "Sc4Zr31O68", "method": "Quenched from the melt with the learned potential PET-MAD, which also gave the vibrations, and relaxed with its cell in r²SCAN (our DFT code). The gap with vibrations is from one snapshot, so its difference from the gap at rest is noisy. A gap is at Γ. It passes over one filled level for every 20 anions, and up to as many empty ones that are spread over fewer than ten atoms. The optical permittivity is from r²SCAN in VASP.", "check_against_measurements": {"summary": "Barriers for holes were compared with 18 photoemission values from three groups, mostly of simple oxides on GaN. A change of insulator within one group's values was 0.63 eV off, against 1.03 eV for predicting no change, but among the metal oxides alone it was hardly better than predicting no change. Barriers for electrons failed the same check (1.6 eV off, no better than no change), and oxynitrides, the interface's own dipole and the other properties are unchecked.", "properties": {"barrier for holes": {"bar": "missed, with an error in a change of 0.63 eV, where 0.5 was allowed and predicting no change gives 1.03", "least_change_taken_as_resolved": "0.65 eV"}}, "failed": {"barrier for electrons": "an error in a change of 1.63 eV, against a bar of 0.50 and 1.60 for predicting no change"}}, "known_limit": "Against 12 measured cases on GaN and SiC, ten of this method's conduction edges were within about 0.8 eV, as often high as low. MgO's was about 3 eV too low, and that of an oxide of Al and Ti 1.5 eV too high. So a change in the barrier for electrons between insulators was no better than predicting none.", "caveats": ["By our own rule, a cell is partly crystallised if its cations' strongest Bragg peak is over half a perfect crystal's. Glassy ones have 0.15 to 0.4 of it, and some lie between.", "The hybrid's gaps of these glasses can miss those of real films by about 2 eV either way. Silica's is 9.9 eV against a measured 8.9 (Afanas'ev and Stesmans, 2000), and MgO's barriers on GaN are 2.3 eV for holes and 0.1 for electrons, against a measured 1.2 and 2.8 (Supardan and colleagues, 2019)."], "quench_ps": 13.8, "partly_crystallised": false, "density_g_cm3": 5.26, "optical_permittivity_zz": 4.643, "gap_ev": {"r2scan": 4.005, "hse06": 5.102, "dielectric_dependent_pbe0": 5.539, "dielectric_dependent_pbe0_with_vibrations": 5.384}, "cations": {"Sc": {"anions_around": 7.0, "median_bond_angstrom": 2.141}, "Zr": {"anions_around": 6.71, "median_bond_angstrom": 2.144}}, "largest_force_left_ev_angstrom": 0.046, "structure_from_learned_potential": {"lattice_angstrom": [[10.949, 0.0, 0.0], [0.0, 10.949, 0.0], [0.0, 0.0, 10.949]], "sites_fractional": [["O", 0.6062, 0.9043, 0.1904], ["Zr", 0.3119, 0.2528, 0.6481], ["Zr", 0.6899, 0.0719, 0.2473], ["Zr", 0.0038, 0.2874, 0.1367], ["O", 0.97, 0.6338, 0.1343], ["O", 0.4813, 0.6923, 0.2593], ["O", 0.1057, 0.7939, 0.6165], ["Zr", 0.1872, 0.944, 0.5316], ["Zr", 0.8688, 0.7737, 0.2254], ["Zr", 0.3695, 0.6588, 0.1022], ["O", 0.2812, 0.657, 0.7157], ["O", 0.3986, 0.4107, 0.712], ["Zr", 0.3452, 0.0372, 0.8573], ["Zr", 0.341, 0.4693, 0.3406], ["O", 0.0215, 0.1626, 0.9793], ["O", 0.0104, 0.1884, 0.6475], ["O", 0.0173, 0.7446, 0.3389], ["O", 0.455, 0.2633, 0.5184], ["Zr", 0.2849, 0.3003, 0.0879], ["O", 0.5361, 0.7178, 0.6962], ["Zr", 0.4541, 0.8833, 0.3108], ["Sc", 0.26, 0.1733, 0.3566], ["O", 0.3651, 0.0405, 0.2642], ["O", 0.7397, 0.6416, 0.206], ["O", 0.0233, 0.233, 0.3931], ["O", 0.3246, 0.8327, 0.1683], ["O", 0.1455, 0.4079, 0.1878], ["Zr", 0.2662, 0.514, 0.829], ["O", 0.6706, 0.3203, 0.5954], ["Zr", 0.9684, 0.7179, 0.5184], ["O", 0.5295, 0.987, 0.9051], ["O", 0.8465, 0.6327, 0.6586], ["Zr", 0.3924, 0.7275, 0.583], ["O", 0.3902, 0.4796, 0.1499], ["O", 0.8749, 0.3993, 0.5079], ["O", 0.3091, 0.1195, 0.0217], ["O", 0.5934, 0.1634, 0.1325], ["Zr", 0.2286, 0.9897, 0.1361], ["O", 0.8601, 0.0743, 0.8085], ["O", 0.4588, 0.183, 0.77], ["O", 0.3722, 0.2903, 0.2623], ["O", 0.1954, 0.3681, 0.9338], ["Zr", 0.9855, 0.0504, 0.326], ["O", 0.6612, 0.5646, 0.5306], ["O", 0.5365, 0.4588, 0.3488], ["O", 0.8335, 0.826, 0.0415], ["Sc", 0.8375, 0.2952, 0.3667], ["O", 0.9988, 0.9701, 0.4987], ["O", 0.9078, 0.4218, 0.2404], ["Sc", 0.5277, 0.4402, 0.5642], ["O", 0.2301, 0.352, 0.4563], ["O", 0.0461, 0.649, 0.8217], ["Zr", 0.5533, 0.3312, 0.1861], ["O", 0.1615, 0.0004, 0.3446], ["O", 0.6989, 0.8025, 0.841], ["O", 0.1697, 0.3773, 0.6956], ["O", 0.6838, 0.2724, 0.8604], ["O", 0.7788, 0.5952, 0.9087], ["O", 0.4547, 0.3061, 0.0139], ["Zr", 0.0521, 0.3547, 0.542], ["O", 0.5734, 0.0258, 0.3914], ["O", 0.5245, 0.7272, 0.0083], ["O", 0.6222, 0.4851, 0.7556], ["O", 0.6785, 0.0576, 0.6532], ["O", 0.392, 0.5662, 0.5001], ["Zr", 0.6433, 0.8755, 0.012], ["Zr", 0.0534, 0.2682, 0.8243], ["Zr", 0.6253, 0.6296, 0.3538], ["Zr", 0.0651, 0.5603, 0.2752], ["O", 0.2408, 0.6104, 0.273], ["O", 0.8526, 0.8528, 0.6466], ["Zr", 0.6729, 0.0991, 0.8377], ["Zr", 0.9308, 0.9963, 0.9836], ["O", 0.6711, 0.4304, 0.0947], ["Zr", 0.8766, 0.0459, 0.6229], ["O", 0.8093, 0.1255, 0.4625], ["Zr", 0.5928, 0.6412, 0.855], ["O", 0.2179, 0.1566, 0.7843], ["O", 0.7954, 0.732, 0.4228], ["Zr", 0.6127, 0.1635, 0.5112], ["O", 0.2362, 0.9132, 0.9485], ["O", 0.047, 0.5476, 0.4681], ["Zr", 0.8295, 0.5137, 0.0704], ["O", 0.2946, 0.909, 0.7088], ["O", 0.5546, 0.7787, 0.4633], ["O", 0.0351, 0.9639, 0.1411], ["O", 0.2611, 0.1118, 0.5356], ["O", 0.2475, 0.6589, 0.9558], ["O", 0.324, 0.8452, 0.4553], ["Zr", 0.52, 0.3499, 0.8519], ["O", 0.9404, 0.3903, 0.7415], ["O", 0.9405, 0.385, 0.9971], ["O", 0.6597, 0.2505, 0.3362], ["Zr", 0.1741, 0.7871, 0.8194], ["Zr", 0.8854, 0.735, 0.8217], ["Sc", 0.6968, 0.7524, 0.5882], ["O", 0.4402, 0.5277, 0.9052], ["O", 0.7486, 0.037, 0.007], ["O", 0.8362, 0.9466, 0.2824], ["O", 0.1602, 0.1777, 0.1874], ["O", 0.0043, 0.8796, 0.8595], ["O", 0.8727, 0.172, 0.2143], ["Zr", 0.7893, 0.4496, 0.6668]]}, "structure_after_r2scan": {"lattice_angstrom": [[11.045, 0.131, 0.086], [0.131, 11.191, -0.301], [0.086, -0.301, 10.471]], "sites_fractional": [["O", 0.6059, 0.9063, 0.1783], ["Zr", 0.3086, 0.2598, 0.6529], ["Zr", 0.6981, 0.0649, 0.2263], ["Zr", 0.0001, 0.2824, 0.1557], ["O", 0.9513, 0.608, 0.139], ["O", 0.4863, 0.6971, 0.2608], ["O", 0.1042, 0.8104, 0.6274], ["Zr", 0.1917, 0.9531, 0.5329], ["Zr", 0.85, 0.7572, 0.2274], ["Zr", 0.376, 0.6532, 0.103], ["O", 0.2756, 0.6569, 0.7145], ["O", 0.3891, 0.4163, 0.7185], ["Zr", 0.35, 0.0438, 0.8472], ["Zr", 0.338, 0.4674, 0.3452], ["O", 0.0447, 0.1644, 0.9869], ["O", 0.0176, 0.1931, 0.6353], ["O", 0.0093, 0.7605, 0.3314], ["O", 0.4615, 0.2695, 0.5225], ["Zr", 0.2783, 0.2974, 0.0908], ["O", 0.5237, 0.713, 0.7106], ["Zr", 0.462, 0.8842, 0.3139], ["Sc", 0.2797, 0.171, 0.3609], ["O", 0.3791, 0.0411, 0.264], ["O", 0.7252, 0.6213, 0.2023], ["O", 0.9982, 0.2406, 0.3754], ["O", 0.3335, 0.835, 0.1655], ["O", 0.1323, 0.4117, 0.2117], ["Zr", 0.2497, 0.5229, 0.8326], ["O", 0.6919, 0.3291, 0.5565], ["Zr", 0.9629, 0.7442, 0.5228], ["O", 0.54, 0.9887, 0.8918], ["O", 0.8595, 0.6476, 0.6619], ["Zr", 0.3882, 0.7378, 0.5893], ["O", 0.38, 0.4734, 0.1529], ["O", 0.8873, 0.4282, 0.4981], ["O", 0.3183, 0.1164, 0.0233], ["O", 0.629, 0.1698, 0.0889], ["Zr", 0.2401, 0.9887, 0.1368], ["O", 0.8715, 0.0989, 0.8223], ["O", 0.4502, 0.1915, 0.772], ["O", 0.3805, 0.2903, 0.2633], ["O", 0.1963, 0.3757, 0.9424], ["Zr", 0.9836, 0.0439, 0.3217], ["O", 0.6627, 0.5723, 0.5418], ["O", 0.5419, 0.4554, 0.3441], ["O", 0.8193, 0.7869, 0.0355], ["Sc", 0.8131, 0.2986, 0.3898], ["O", 0.0019, 0.9701, 0.4996], ["O", 0.8471, 0.3842, 0.225], ["Sc", 0.5302, 0.4415, 0.5639], ["O", 0.2296, 0.3417, 0.466], ["O", 0.0593, 0.6374, 0.8337], ["Zr", 0.5557, 0.3264, 0.1767], ["O", 0.1669, 0.0128, 0.3477], ["O", 0.7058, 0.7757, 0.8223], ["O", 0.1604, 0.3814, 0.7056], ["O", 0.6789, 0.2837, 0.85], ["O", 0.7808, 0.5648, 0.891], ["O", 0.4482, 0.2923, 0.0167], ["Zr", 0.0461, 0.352, 0.5436], ["O", 0.5831, 0.0212, 0.393], ["O", 0.5281, 0.7285, 0.0084], ["O", 0.6114, 0.473, 0.7437], ["O", 0.6832, 0.0787, 0.6695], ["O", 0.4003, 0.5687, 0.4997], ["Zr", 0.6413, 0.8679, 0.9912], ["Zr", 0.0489, 0.2772, 0.8321], ["Zr", 0.6205, 0.6275, 0.3623], ["Zr", 0.0792, 0.585, 0.2788], ["O", 0.2517, 0.6198, 0.2768], ["O", 0.8376, 0.8734, 0.6279], ["Zr", 0.6809, 0.1162, 0.8713], ["Zr", 0.9471, 0.0137, 0.9922], ["O", 0.6356, 0.4353, 0.0547], ["Zr", 0.8722, 0.0526, 0.6265], ["O", 0.8101, 0.1218, 0.4575], ["Zr", 0.5899, 0.6259, 0.8564], ["O", 0.2154, 0.1579, 0.784], ["O", 0.7868, 0.7284, 0.4187], ["Zr", 0.6119, 0.1604, 0.5151], ["O", 0.2372, 0.9227, 0.9416], ["O", 0.0544, 0.5752, 0.4664], ["Zr", 0.8117, 0.4883, 0.0718], ["O", 0.3078, 0.9001, 0.7027], ["O", 0.5514, 0.7847, 0.479], ["O", 0.0511, 0.9627, 0.1401], ["O", 0.2882, 0.1043, 0.5398], ["O", 0.2444, 0.6711, 0.9678], ["O", 0.32, 0.8443, 0.4489], ["Zr", 0.5126, 0.3568, 0.8611], ["O", 0.9344, 0.3888, 0.7329], ["O", 0.9447, 0.3698, 0.995], ["O", 0.6508, 0.231, 0.3221], ["Zr", 0.172, 0.7907, 0.8218], ["Zr", 0.893, 0.7113, 0.8581], ["Sc", 0.6927, 0.761, 0.6105], ["O", 0.4316, 0.5348, 0.9183], ["O", 0.7632, 0.0071, 0.0091], ["O", 0.8373, 0.9384, 0.2706], ["O", 0.1692, 0.1835, 0.1972], ["O", 0.9974, 0.8697, 0.8725], ["O", 0.8821, 0.1406, 0.1838], ["Zr", 0.7916, 0.4688, 0.6645]]}, "run_times": ["r²SCAN and HSE06 on the channel's crystal in our DFT code (4 atoms): 11 s on 16 vCPUs (Intel Xeon).", "melt, quench and vibrations of the glass with PET-MAD, 6 runs (103 atoms): 1,187 to 2,094 s each on 4 vCPUs (AMD EPYC, Intel Xeon).", "r²SCAN relaxation of the glass in our DFT code, 6 runs (103 atoms): 127 to 1,680 s each on 16 vCPUs (AMD EPYC, Intel Xeon).", "levels of the glass in our DFT code, once with HSE06 and twice with dielectric-dependent PBE0, 6 runs (103 atoms): 206 to 635 s each on 16 vCPUs (AMD EPYC, Intel Xeon).", "melt and quench of the insulator on the channel with PET-MAD, 10 runs (283 atoms): 643 to 2,051 s each on 16 vCPUs (AMD EPYC, Intel Xeon).", "r²SCAN relaxation of the stack in our DFT code, 10 runs (373 atoms): 354 to 1,559 s each on 16 vCPUs (AMD EPYC, Intel Xeon)."]}